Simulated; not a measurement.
{"formula": "Sr2LaMn2O7", "space_group": "I4mm", "property": "magnetic ground state among collinear orders", "method": {"name": "r²SCAN+U (U = 1.7 eV on Mn)", "program": "dft", "known_error": "On oxides and halides with a U in our tests, it told rightly whether a magnet has a net moment or is an antiferromagnet in 158 of 184, missed measured ordered moments by 0.3 μB on average, and gave an order to 10 of 11 that really have none. Its competing phases and elements may have used any of our builds. Put on one zero, their energies agreed within 0.13 meV per atom in nine of ten, but about one magnetic run in fifty ended in another state."}, "notes": ["The moments are spins alone, and a site's is that within a sphere whose radius is about 0.4 of its atom's shortest bond.", "A label such as Mn1 counts that element's sites, in the structure's order.", "The polarisation is averaged over about 0.1 eV."], "caution": "Some of these results are doubtful; see the notes after them.", "values": {"magnetic_order": "ferromagnetic", "kind_of_order_is_decided_in_this_method": false, "net_moment_μB_per_formula_unit": 7.0, "magnetisation_T": 0.54, "site_moments_μB": {"Mn1": 3.11, "Mn2": 3.06, "O1": -0.04, "O3": -0.04}, "spin_polarisation_at_fermi_level_percent": 100, "whole_band_gap_of_the_insulating_spin_eV": 2.83, "list_of_orders": [{"order": "parallel spins", "energy_meV_per_magnetic_atom": 0}, {"order": "spins opposed in none of the Mn1–Mn2 pairs at 3.85 Å, none of the Mn1–Mn1 pairs at 3.88 Å, none of the Mn2–Mn2 pairs at 3.88 Å and all of the Mn1–Mn2 pairs at 6.73 Å", "energy_meV_per_magnetic_atom": 3.3}, {"order": "spins opposed in all of the Mn1–Mn2 pairs at 3.85 Å, none of the Mn1–Mn1 pairs at 3.88 Å, none of the Mn2–Mn2 pairs at 3.88 Å and none of the Mn1–Mn2 pairs at 6.73 Å", "energy_meV_per_magnetic_atom": 30}, {"order": "spins opposed in all of the Mn1–Mn2 pairs at 3.85 Å, all of the Mn1–Mn1 pairs at 3.88 Å, all of the Mn2–Mn2 pairs at 3.88 Å and half of the Mn1–Mn2 pairs at 6.73 Å", "energy_meV_per_magnetic_atom": 329}]}, "structure": {"cell": {"a": 3.878, "c": 20}, "sites": [["Sr", "2a", 0, 0, 0], ["Sr", "2a", 0, 0, 0.176], ["La", "2a", 0, 0, 0.3636], ["Mn", "2a", 0, 0, 0.5827], ["Mn", "2a", 0, 0, 0.7754], ["O", "2a", 0, 0, 0.4811], ["O", "2a", 0, 0, 0.681], ["O", "2a", 0, 0, 0.8758], ["O", "4b", 0, 0.5, 0.0834], ["O", "4b", 0, 0.5, 0.2813]], "relaxed_in": "r²SCAN+U (U = 1.7 eV on Mn)", "starting_structure": "a calculated one from the Alexandria database"}, "ground_state": {"method": "r²SCAN+U", "program": "dft", "energy_above_hull_meV_per_atom": 21}, "notes_on_the_results": {"notes": ["By their coarse meshes of k-points, the list's energies can be several meV off.", "The crystal lies 21 meV per atom above another structure of this formula, one from the Materials Project in space group I4/mmm.", "The magnetic order is undecided, since the lowest states are too close to rank with confidence. One of them has opposed spins and no net moment, and the values are for another. The pairs that O bridges at over 140° are Mn–O–Mn at 3.85 Å (180°) and 3.88 Å (173 to 179°).", "This is the lowest state found from 11 collinear starts. The list's distances and energies, per Mn, are from rougher runs with fewer k-points, on the structure relaxed from parallel spins. With the full k-points, and relaxed only where that promised a gain, the best other state lies 2.7 meV per Mn higher. The list leaves out further states, from +31 up.", "The Mn ions lie on a symmetry axis and, by a rough count from the net moment, may have their d level partly filled, and no run started from a Jahn–Teller distortion that alternates from ion to ion. So r²SCAN+U could have missed a gap that needs such a distortion, or an order of the orbitals or charges.", "The electrons with a U may settle in several states, and this is the lowest that a search found in this cell.", "It is a half-metal, with its gap in the minority spin.", "The crystal comes out as a metal with its U, which suits insulators: a U favours moments, and an order of charges or orbitals that would open a gap can be missed."]}}